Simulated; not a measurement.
{"formula": "ThRu2", "space_group": "Fd-3m", "property": "magnetic ground state among collinear orders", "method": {"name": "r²SCAN", "program": "dft", "known_error": "On metals with no moment on V to Ni or in an f shell in our tests, it told rightly whether a magnet has a net moment or is an antiferromagnet in 4 of 7, gave moments to 7 of 18 that have no magnetic order, and made weak magnets' moments several times too large. Its competing phases and elements may have used one too. Put on one zero, their energies agreed within 0.13 meV per atom in nine of ten, but about one magnetic run in fifty ended in another state."}, "notes": ["The moments are spins alone, and a site's is that within a sphere whose radius is about 0.4 of its atom's shortest bond.", "The values with spin–orbit coupling rest on a further run, with no atom moved and the spins started along c. All the others leave it out.", "The polarisation is averaged over about 0.1 eV.", "The magnetic orders were compared without spin–orbit coupling, which is strong on Ru, and can change which is lowest."], "caution": "Some of these results are doubtful; see the notes after them.", "values": {"magnetic_order": "ferrimagnetic", "kind_of_order_is_decided_in_this_method": false, "net_moment_μB_per_formula_unit": 0.13, "magnetisation_T": 0.028, "site_moments_μB": {"Ru": [0.34, 0.16, -0.25]}, "spin_polarisation_at_fermi_level_percent": 13, "with_spin_orbit": {"sizes_of_spin_moments_μB": {"Ru": {"from": 0.14, "to": 0.33}}, "net_spin_moment_μB_per_formula_unit": 0.12}, "without_it_on_the_same_k_points": {"sizes_of_spin_moments_μB": {"Ru": {"from": 0.2, "to": 0.35}}, "net_spin_moment_μB_per_formula_unit": 0.17}, "list_of_orders": [{"order": "spins opposed in none of the Ru–Ru pairs at 2.70 Å and half at 4.68 Å (0.3 μB on only 3/4 of the Ru)", "energy_meV_per_magnetic_atom": -0.1}, {"order": "parallel spins", "energy_meV_per_magnetic_atom": 0}, {"order": "no moments", "energy_meV_per_magnetic_atom": 4.2}]}, "structure": {"origin_choice": 2, "cell": {"a": 7.638}, "sites": [["Th", "8a", 0.125, 0.125, 0.125], ["Ru", "16d", 0.5, 0.5, 0.5]], "relaxed_in": "r²SCAN", "starting_structure": "a measured one from the Crystallography Open Database"}, "ground_state": {"method": "r²SCAN", "program": "dft", "energy_above_hull_meV_per_atom": 59}, "notes_on_the_results": {"notes": ["By their coarse meshes of k-points, the list's energies can be several meV off.", "The magnetic order is undecided, since the lowest states are too close to rank with confidence. The values are for one of them. Spins are parallel out to 2.70 Å, and opposed in half of the Ru–Ru pairs at 4.68 Å and in half at 5.40 Å. That leaves out the Ru atoms with smaller moments. DFT often gives a metal weak moments that the real one lacks, so this one's may not be real.", "This is the lowest state found from seven collinear starts. The list's distances and energies, per magnetic atom, are from rougher runs with fewer k-points, on the structure relaxed from parallel spins. The order that ends lowest has 1/4 at 2.70 Å and half at 4.68 Å opposed. With the two compared states relaxed and with the full k-points, this state lies 1.9 meV per magnetic atom below parallel spins. The atoms that count as magnetic here are 3/4 of the Ru.", "In its magnetic order, a distortion strains the crystal by up to 0.8%, which is averaged out in the structure that is given."]}}